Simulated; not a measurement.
{"formula": "Zr2Pt2GaBi", "space_group": "I-42d", "property": "point defect", "of": {"defect": "C on Bi's site"}, "method": {"name": "r²SCAN supercell at one k-point, searched from several starting structures in PBEsol, corrected for its size, and set against HSE06's band edges", "program": "VASP 6.6.1, with our DFT code for the band edges and the permittivity, and pydefect 0.10.1 for the correction", "known_error": "Twenty-four acceptors' levels were 0.26 eV from measured ones on average, and mostly too deep; formation energies were 0.5 eV off for Schottky and Frenkel pairs, nearly all in halides, and a like calculation of neutral oxygen vacancies was 0.8 eV off."}, "notes": ["Charges from +1 to −1 were calculated, in a supercell of 60 atoms whose images lie 11.9 Å apart. There, at one mean-value k-point, away from Γ, VASP relaxed ten defect structures with PBEsol, and then, with r²SCAN, the best at each charge that the defect held. A relaxation stops, often at its first step in the second functional, once it is predicted to gain under 4 meV more in the first or 8 meV in the second, and that gain is counted. One that runs out of steps may have up to 50 meV left. The size correction (after Kumagai and Oba) uses a static permittivity of 22.", "This method can miss carriers that trap themselves on low-spin Co in its oxides, so it may miss one on Pt here, and a shallow level may in truth be deep.", "Only the nearest neighbours are listed, so longer bonds may be left out.", "The remaining notes are on the crystal's structure and ground state.", "In an intermetallic compound, boride, carbide or silicide of a transition metal, the gap in r²SCAN can be too wide as well as too narrow.", "With spin–orbit coupling a gap in r²SCAN is usually too narrow, so it needn't be nearer the real one than the gap without."], "structure": {"cell": {"a": 6.359, "c": 12.672}, "sites": [["Zr", "8c", 0, 0, 0.2442], ["Pt", "8d", 0.2343, 0.25, 0.125], ["Ga", "4a", 0, 0, 0], ["Bi", "4b", 0, 0, 0.5]], "relaxed_in": "r²SCAN", "starting_structure": "a calculated one from the Open Quantum Materials Database"}, "values": {"host_band_gap_eV": 1.25, "stable_charges": [0, -1], "transition_levels": [{"charges": "0/-1", "above_valence_band_eV": 0.04, "below_conduction_band_eV": 1.21, "kind": "shallow acceptor"}], "formation_energy_with_fermi_level_at_valence_band_top_eV": {"+1": 5.85, "0": 5.82, "-1": 5.86}, "formation_energy_with_fermi_level_in_mid_gap_eV": 5.23, "growth_for_these_energies": {"favours_the_defect": "most", "chemical_potentials_from_elements_at_0_K_eV": {"C": -0.71, "Bi": -0.32}, "in_equilibrium_with": ["solid ZrC from the Materials Project", "solid Pt₂ZrGa from our own calculations"]}}, "ground_state": {"method": "r²SCAN", "program": "our DFT code", "energy_above_hull_meV_per_atom": 0, "magnetic_order": "none"}, "notes_on_the_results": {"notes": ["Aligned by the mean electrostatic potential, HSE06's valence-band top lies 0.17 eV below r²SCAN's, and its conduction-band bottom 0.01 eV below r²SCAN's, whose gap is 1.09 eV with the supercell's settings. These values leave out spin–orbit coupling, which narrows the ground state's gap by 0.14 eV. Unless it is said below, a deep level stays put while those edges move, so its depth changes by that edge's shift.", "The level (0/−1) is shallow: no deeper state of its hole was found by a search that began in PBEsol, and a hydrogen-like model with a calculated band mass of 1.3 free-electron masses binds it by roughly 0.037 eV. No positive state was found to be stable in the gap (though +1 misses by only 0.02 eV).", "At a charge of −1, it has 4 Pt at 2.66 to 2.73 Å and 6 Zr at 3.00 to 3.15 Å, where Bi had 4 Pt at 2.81 Å and 6 Zr at 3.18 to 3.24 Å.", "At a charge of +1 it or the atoms near it can rearrange, but the best such structure that was found misses being stable by 0.02 eV where it comes nearest: it has 3 Pt at 2.13 to 2.78 Å and 3 Zr at 2.58 to 2.80 Å, where Bi had 4 Pt at 2.81 Å and 6 Zr at 3.18 to 3.24 Å (of which 3 Zr are now 3.65 to 3.97 Å away and 1 Pt is now 3.76 Å away), and lies 1.0 Å off the site."]}, "run_times": {"this_property": ["Our DFT code, r²SCAN single point (12 atoms, 32 k-points): 12 s on 4 vCPUs (AMD EPYC).", "Our DFT code, HSE06 single point with band energies (12 atoms, 75 k-points, bands at 1 k-point): 83 s on 16 vCPUs (AMD EPYC).", "Our DFT code, r²SCAN single point with band energies (12 atoms, 75 k-points, bands at 4 k-points): 15 s on 4 vCPUs (AMD EPYC).", "Our DFT code, r²SCAN DFPT Γ-point phonons, permittivity and Born charges with their ground state (12 atoms, 5×5×5 k-mesh, further k-points of its own for the field's response): 84 s on 16 vCPUs (AMD EPYC).", "pydefect, finite-size charge corrections, 9 runs: 2 to 3 s each on 4 vCPUs (AMD EPYC), summing to 24 s.", "Its runs, timed or not, include those on the perfect crystal, and any on an element, but not those behind its hull of competing phases."]}}